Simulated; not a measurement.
{"formula": "MgRhSn", "space_group": "P4/nmm", "property": "electric field gradients and quadrupole couplings", "method": {"name": "r²SCAN", "program": "dft", "known_error": "In our tests on 74 crystals, 83 quadrupole couplings of various elements lay typically 10% from the measured ones, and within 25% four times in five, though small ones can be far off."}, "notes": ["The gradients are for atoms at rest. Vzz is the tensor's principal value of largest size. A coupling is the size of eQVzz/h, for the isotope's tabulated quadrupole moment Q (Stone, IAEA, INDC(NDS)-0833, 2021).", "Spin–orbit coupling is left out, which can move the gradients at and beside Sn. In our tests it moved some heavy elements' by next to nothing, and Bi's in Bi₂Se₃ by over half."], "caution": "Some of these results are doubtful; see the notes after them.", "values": {"sites": {"Mg": {"Vzz_1e21_V_per_m2": -0.54, "asymmetry": 0.0, "Vzz_axis": "along c (towards a neighbouring Sn)", "isotope": "25Mg", "quadrupole_coupling_size_MHz": 2.6, "highest_NQR_line_MHz": 0.781}, "Rh": {"Vzz_1e21_V_per_m2": 0.04}, "Sn": {"Vzz_1e21_V_per_m2": -8.81, "asymmetry": 0.0}}}, "structure": {"origin_choice": 2, "cell": {"a": 4.29, "c": 6.351}, "sites": [["Mg", "2c", 0.25, 0.25, 0.275], ["Rh", "2a", 0.75, 0.25, 0], ["Sn", "2c", 0.25, 0.25, 0.7419]], "relaxed_in": "r²SCAN", "starting_structure": "a calculated one from the Alexandria database"}, "ground_state": {"method": "r²SCAN", "program": "dft", "energy_above_hull_meV_per_atom": 10, "magnetic_order": "none"}, "notes_on_the_results": {"notes": ["At Rh and Sn, a coarser mesh of k-points may change the gradient by up to a quarter, or by 0.04 × 10²¹ V/m² where it is small.", "At Rh the asymmetry comes out as 0.00. Only Vzz is given as a value, and it shows only that the gradient is near zero, since in a metal so small a one may be mostly the k-mesh's noise."]}, "run_times": {"this_property": ["r²SCAN single point with electric field gradients (6 atoms, 3,388 k-points): 12 s on 16 vCPUs (AMD EPYC).", "r²SCAN single point with electric field gradients (6 atoms, 1,620 k-points): 17 s on 4 vCPUs (AMD EPYC).", "Together these used 4.3 vCPU-minutes."]}}